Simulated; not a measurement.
{"formula": "CaMnF6", "space_group": "Fm-3m", "property": "effective masses", "method": {"name": "r²SCAN+U without spin–orbit coupling or phonons, as the bare bands' conductivity masses, averaged over each edge's carriers at 300 K", "program": "The DFT code and BoltzTraP2 26.3.1"}, "notes": ["The distance to the next band is the least at one k-point, among the states within 0.1 eV of the edge.", "The masses are averaged over magnetic domains.", "The moments are held in their order, which a real crystal may have lost at 300 K. Another order, even of nearly the same energy, can halve or double a heavy mass.", "These masses can depend strongly on the U, and with the same U two codes differed by a quarter in one of our tests. Real carriers in such a crystal may hop as small polarons, which are left out.", "The remaining notes are on the crystal's structure and ground state.", "In our tests on five chlorides and bromides, the gap in r²SCAN with a U was up to 1.5 eV too narrow. We have tested no fluoride, whose gap may be several eV too narrow.", "r²SCAN+U can choose the wrong magnetic order, or give one to a crystal that really has none."], "caution": "Some of these results are doubtful; see the notes after them.", "structure": {"cell": {"a": 8.097}, "sites": [["Ca", "4a", 0, 0, 0], ["Mn", "4b", 0.5, 0.5, 0.5], ["F", "24e", 0.277, 0, 0]], "relaxed_in": "r²SCAN+U (U = 1.7 eV on Mn)", "starting_structure": "a calculated one from the Alexandria database"}, "values": {"electron_mass_mₑ": 3.8, "electron_density_of_states_mass_mₑ": 9.0, "effective_density_of_conduction_states_at_300_K_per_cm3": 6.8e+20, "distance_to_the_next_conduction_band_of_its_spin_eV": 0.0, "hole_mass_mₑ": 5.9, "hole_density_of_states_mass_mₑ": 7.4, "effective_density_of_valence_states_at_300_K_per_cm3": 5e+20, "distance_to_the_next_valence_band_of_its_spin_eV": 0.05}, "ground_state": {"method": "r²SCAN+U", "program": "dft", "energy_above_hull_meV_per_atom": 12, "magnetic_order": "antiferromagnetic"}, "notes_on_the_results": {"notes": ["The magnetic cell is twice as large as the crystal's primitive cell. That folds the bands, so the next band can be the same one, brought from another wavevector.", "The remaining notes are on the crystal's structure and ground state.", "The crystal lies 12 meV per atom above another structure of this formula, one from the Materials Project in space group R-3."], "on_the_method": {"known_error": "We have no test on magnets or on bands as narrow as its electrons' and holes', whose masses depend strongly on the functional and the U, and whose real carriers often hop as small polarons."}}, "run_times": {"this_property": ["r²SCAN+U single point with band energies, 6 runs (16 atoms, 216 k-points, spin-polarised): from 14 s (bands at 2 k-points) to 75 s (bands at 320 k-points) on 16 vCPUs (Intel Xeon), summing to 4.5 min.", "BoltzTraP2, band interpolation and Boltzmann transport (16 atoms, 22 bands, 281 irreducible k-points): 7 s on 4 vCPUs (AMD EPYC).", "Together these used 73 vCPU-minutes."]}}